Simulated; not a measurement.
{"formula": "Sb2Se3", "space_group": "Pnma", "property": "a dopant's or impurity's charge states, levels and formation energy", "of": {"defect": "interstitial O"}, "series": ["Guests between the atoms in Sb2Se3 (Pnma)", "O between the atoms in different crystals"], "results": {"r²SCAN+rVV10": {"method": {"name": "r²SCAN+rVV10 supercell at one k-point, searched from several starting structures in PBEsol, corrected for its size, and set against HSE06's band edges, with the energies of the states that are stable or nearly so from a larger supercell of 120 atoms at four k-points", "program": "VASP 6.6.1 for the supercells and the alignment of the band edges, and our DFT code for the host's permittivities, gap in HSE06 and competing phases, with our own scripts for the search, the relaxations and the size correction", "known_error": "As it's run here, against 10 measured levels of interstitials (all in Si or Ge), this method was 0.08 eV off on average, or 7% of the gap (18% at worst), where guessing mid-gap is 27% off. Any that it didn't find in the gap (2) count as at its edge. That passed our mark. The tests of the method as it's run here weren't blind: the calculation, and our rules for which values count, were refined after results on those cases had been seen, though nothing was fitted to them. Formation energies were checked only for 8 interstitial 3d metals in Si, and were 0.43 eV (16%) from measured ones on average, and mostly too low.", "formation_energies": "They are VASP's, all raised by 0.16 eV, which is our DFT code's difference from it on single points at a charge of −2, each with its own elements. That is because VASP's PAW files here are lighter."}, "values": {"host_band_gap_in_HSE06_eV": 1.41, "stable_charges": [2, 0, -2], "transition_levels": [{"charges": "+2/0", "above_valence_band_eV": 0.32, "below_conduction_band_eV": 1.09}, {"charges": "0/-2", "above_valence_band_eV": 0.45, "below_conduction_band_eV": 0.96}], "formation_energy_with_fermi_level_at_valence_band_top_eV": {"+2": 0.82, "+1": 1.36, "0": 1.46, "-1": 2.3, "-2": 2.37}, "formation_energy_with_fermi_level_in_mid_gap_eV": 0.95, "growth_for_these_energies": {"favours_the_defect": "most", "chemical_potentials_from_elements_at_0_K_eV": {"O": -2.0}, "in_equilibrium_with": ["solid SbSe₂ (structure by analogy)", "solid SbO₂ from the Materials Project"]}}, "bader_charges": {"method": "Bader's partition of r²SCAN+rVV10's density in our DFT code, on VASP's structures and spins, in units of e. They are usually much smaller than formal charges.", "by_the_cell's_charge": {"+2": {"guest": -1.13, "nearest_neighbours": [{"element": "Sb", "count": 1, "mean_charge": 1.27, "in_the_perfect_crystal": 1.01}, {"element": "Se", "count": 1, "mean_charge": 0.47, "in_the_perfect_crystal": -0.64}]}, "0": {"guest": -1.11, "nearest_neighbours": [{"element": "Sb", "count": 1, "mean_charge": 1.29, "in_the_perfect_crystal": 1.01}, {"element": "Se", "count": 1, "mean_charge": 0.19, "in_the_perfect_crystal": -0.64}]}, "−2": {"guest": -1.28, "nearest_neighbours": [{"element": "Sb", "count": 3, "mean_charge": 1.22, "in_the_perfect_crystal": 1.01}]}}}, "second_code": {"method": "Our DFT code repeated the stable states in r²SCAN+rVV10 as single points on VASP's structures and spins, with its own PAW files and its own energies of the elements. It then searched each for a lower electronic state, with the spin free and the atoms held. The structures, the band edges, any change in a larger supercell and any hydrogen-like estimate are taken from the first calculation, so those aren't checked.", "levels_above_valence_band": {"(+2/0)": {"VASP_eV": 0.32, "dft_eV": 0.33, "difference_as_percent_of_the_gap": 0.2}, "(0/−2)": {"VASP_eV": 0.45, "dft_eV": 0.48, "difference_as_percent_of_the_gap": 2.1}}, "formation_energy_from_the_elements_in_mid_gap": {"dft_eV": -1.05, "difference_as_percent": 13.4}, "search_by_charge": {"+2": "It found no state more than 0.05 eV lower.", "0": "It found no state more than 0.05 eV lower.", "−2": "It found no state more than 0.05 eV lower."}}}, "HSE06": {"method": {"name": "HSE06 supercell at one k-point, with the atoms relaxed from where r²SCAN+rVV10 left them after a search in PBEsol, and corrected for its size, with r²SCAN+rVV10's changes of energy in a larger supercell of 120 atoms at four k-points", "program": "Our DFT code, after the semilocal runs in VASP 6.6.1, with our own scripts for the search, the relaxations and the size correction", "known_error": "As it's run here, against 9 measured levels of interstitials (all in Si or Ge), this method was 0.13 eV off on average, or 12% of the gap (28% at worst), where guessing mid-gap is 26% off. Any that it didn't find in the gap (2) count as at its edge. That missed our pass mark, since it lacked over a fifth of the levels. It gave no value for 1 more. The tests of the method as it's run here weren't blind: the calculation, and our rules for which values count, were refined after results on those cases had been seen, though nothing was fitted to them."}, "values": {"host_band_gap_eV": 1.44, "stable_charges": [2, 0, -2], "transition_levels": [{"charges": "+2/0", "above_valence_band_eV": 0.38, "below_conduction_band_eV": 1.06}, {"charges": "0/-2", "above_valence_band_eV": 0.62, "below_conduction_band_eV": 0.82}]}}, "DD-RSH-CAM": {"method": {"name": "DD-RSH-CAM supercell at one k-point, with the atoms relaxed from where r²SCAN+rVV10 left them after a search in PBEsol, and corrected for its size, with r²SCAN+rVV10's changes of energy in a larger supercell of 120 atoms at four k-points", "program": "Our DFT code, after the semilocal runs in VASP 6.6.1, with our own scripts for the search, the relaxations and the size correction", "known_error": "As it's run here, against 9 measured levels of interstitials (all in Si or Ge), this method was 0.23 eV off on average, or 20% of the gap (54% at worst), and mostly too high, where guessing mid-gap is 26% off. Any that it didn't find in the gap (2) count as at its edge. That missed our pass mark, since it lacked over a fifth of the levels. It gave no value for 1 more. The tests of the method as it's run here weren't blind: the calculation, and our rules for which values count, were refined after results on those cases had been seen, though nothing was fitted to them."}, "values": {"host_band_gap_eV": 1.37, "stable_charges": [2, 0, -2], "transition_levels": [{"charges": "+2/0", "above_valence_band_eV": 0.33, "below_conduction_band_eV": 1.04}, {"charges": "0/-2", "above_valence_band_eV": 0.6, "below_conduction_band_eV": 0.77}]}}}, "formation_energy_from_the_elements_in_mid_gap": {"about": "The guest comes from its element at 0 K, and any atom that it replaces returns to its own, so no compound limits their chemical potentials. The Fermi level is in the middle of HSE06's gap, and each method has its own lowest charge there. The elements have r²SCAN's structures and magnetic orders in each method, but for weak moments and moves worth under 0.05 eV, and any change that r²SCAN found in a larger supercell is added in each. Unless it's noted otherwise, the r²SCAN and rev-vdW-DF2 values are VASP's, shifted by our DFT code's difference from it on single points in r²SCAN. The HSE06 value comes from the same code and supercells as its levels, with no dispersion forces. The rev-vdW-DF2 value comes from single points in VASP on r²SCAN's structures and spins, at each charge within 0.5 eV of the lowest in r²SCAN. HSE06's and rev-vdW-DF2's formation energies haven't been checked against measurements.", "r²SCAN+rVV10": {"program": "VASP, shifted towards our DFT code", "charge": -2, "energy_eV": -1.05}, "HSE06": {"program": "our DFT code", "charge": -2, "energy_eV": -0.5, "by_charge_with_fermi_level_at_valence_band_top_eV": {"0": -0.31, "−2": 0.94}}, "rev-vdW-DF2": {"program": "VASP, shifted towards our DFT code", "charge": -2, "energy_eV": -1.03}}, "explaining_quantities": {"about": "These are for the first supercell, and the charges that came out stable, except those whose energy is only an estimate. Each functional relaxes from the last one's structure, and stops once it's predicted to gain under 8 meV more (16 in r²SCAN, after its first step), so distances may be a few hundredths of an Å off its own minimum, or still the last one's. One k-point can split bonds that should be equal, by as much as 6% for a soft centre in a narrow gap, and so a splitting of that size doesn't show a real distortion. A guest's move off its site may be false too. Orbitals are Kohn–Sham ones at the supercell's one k-point, which misses the band edges, and count from that functional's own valence-band top with no correction for the cell's charge, so they aren't transition levels. The nearest atoms needn't all be bonded.", "host_band_edges_on_r²SCAN+rVV10's_structure_with_the_mean_potentials_aligned": {"r²SCAN+rVV10": {"valence_band_top_eV": 0.0, "conduction_band_bottom_eV": 1.09}, "HSE06": {"valence_band_top_eV": -0.2, "conduction_band_bottom_eV": 1.21}}, "host_static_permittivity_in_r²SCAN_principal_values": [12.8, 101.4, 108.6], "r²SCAN+rVV10": {"moments_and_shares": "within VASP's atomic spheres", "by_charge": {"+2": {"nearest_atoms_Å": {"Se": [1.85, 3.03], "Sb": [2.17, 2.34]}, "largest_move_of_a_host_atom_Å": 0.99, "the_cell's_moment_μB": 0, "highest_filled_orbital": {"eV": -0.06, "percent_on_the_guest": 0}, "lowest_empty_orbital": {"eV": 1.13, "percent_on_the_guest": 2}}, "0": {"nearest_atoms_Å": {"Se": [1.82, 3.11, 3.14], "Sb": [2.04]}, "largest_move_of_a_host_atom_Å": 0.63, "the_cell's_moment_μB": 0, "highest_filled_orbital": {"eV": -0.13, "percent_on_the_guest": 3}, "lowest_empty_orbital": {"eV": 1.31, "percent_on_the_guest": 1}}, "-2": {"nearest_atoms_Å": {"Sb": [2.12, 2.14, 2.23], "Se": [3.05]}, "largest_move_of_a_host_atom_Å": 0.87, "the_cell's_moment_μB": 0, "highest_filled_orbital": {"eV": 0.0, "percent_on_the_guest": 0}, "lowest_empty_orbital": {"eV": 1.37, "percent_on_the_guest": 0}}}}, "HSE06": {"moments_and_shares": "Hirshfeld's and Voronoi's, in our DFT code", "by_charge": {"+2": {"nearest_atoms_Å": {"Se": [1.81, 3.03], "Sb": [2.12, 2.41]}, "largest_move_of_a_host_atom_Å": 1.04, "the_cell's_moment_μB": 0, "highest_filled_orbital": {"eV": -0.06, "percent_on_the_guest": 0}, "lowest_empty_orbital": {"eV": 1.65, "percent_on_the_guest": 2}}, "0": {"nearest_atoms_Å": {"Se": [1.79, 3.13, 3.16], "Sb": [2.03]}, "largest_move_of_a_host_atom_Å": 0.62, "the_cell's_moment_μB": 0, "highest_filled_orbital": {"eV": -0.12, "percent_on_the_guest": 2}, "lowest_empty_orbital": {"eV": 1.78, "percent_on_the_guest": 1}}, "-2": {"nearest_atoms_Å": {"Sb": [2.08, 2.11, 2.23], "Se": [3.03]}, "largest_move_of_a_host_atom_Å": 0.96, "the_cell's_moment_μB": 0, "highest_filled_orbital": {"eV": 0.0, "percent_on_the_guest": 0}, "lowest_empty_orbital": {"eV": 1.77, "percent_on_the_guest": 0}}}}, "DD-RSH-CAM": {"moments_and_shares": "Hirshfeld's and Voronoi's, in our DFT code", "by_charge": {"+2": {"nearest_atoms_Å": {"Se": [1.79, 3.03], "Sb": [2.11, 2.4]}, "largest_move_of_a_host_atom_Å": 1.0, "the_cell's_moment_μB": 0, "highest_filled_orbital": {"eV": -0.07, "percent_on_the_guest": 0}, "lowest_empty_orbital": {"eV": 1.57, "percent_on_the_guest": 2}}, "0": {"nearest_atoms_Å": {"Se": [1.76, 3.12, 3.16], "Sb": [2.01]}, "largest_move_of_a_host_atom_Å": 0.6, "the_cell's_moment_μB": 0, "highest_filled_orbital": {"eV": -0.13, "percent_on_the_guest": 2}, "lowest_empty_orbital": {"eV": 1.68, "percent_on_the_guest": 1}}, "-2": {"nearest_atoms_Å": {"Sb": [2.07, 2.09, 2.21], "Se": [3.03]}, "largest_move_of_a_host_atom_Å": 0.96, "the_cell's_moment_μB": 0, "highest_filled_orbital": {"eV": -0.01, "percent_on_the_guest": 0}, "lowest_empty_orbital": {"eV": 1.7, "percent_on_the_guest": 0}}}}}, "structure": {"host": {"relaxed_in": "r²SCAN+rVV10", "relaxed_by": "our DFT code", "cell": {"a": 12.011, "b": 3.989, "c": 11.609}, "sites": [["Sb", "4c", 0.0304, 0.25, 0.171], ["Sb", "4c", 0.3552, 0.25, 0.9615], ["Se", "4c", 0.0531, 0.25, 0.6286], ["Se", "4c", 0.2104, 0.25, 0.3061], ["Se", "4c", 0.3721, 0.25, 0.5542]], "starting_structure": "a measured one from the Crystallography Open Database"}, "defect_in_r²SCAN+rVV10": {"supercell_vectors_Å": [[0.0, 0.0, -11.609], [0.0, -11.966, 0.0], [-12.011, 0.0, 0.0]], "the_16_nearest_atoms_from_the_guest_by_charge_Å": {"+2": [["Se", -1.31, 1.2, -0.49], ["Sb", 1.65, 0.12, -1.4], ["Sb", 0.07, -1.53, 1.76], ["Se", 2.46, -1.61, 0.73], ["Se", -0.12, 2.12, -2.33], ["Se", 0.21, -1.61, -2.85], ["Sb", -0.08, 2.69, 2.01], ["Se", 2.24, 2.45, 0.81], ["Se", -0.83, -3.5, 0.0], ["Se", -2.7, 0.41, 2.82], ["Se", 1.07, 0.46, 3.81], ["Sb", 1.36, -3.64, -1.6], ["Sb", 3.47, 0.48, 2.76], ["Se", -3.75, -1.54, -2.03], ["Se", -0.92, 4.59, 0.15], ["Sb", 1.29, 4.45, -1.27]], "0": [["Se", 0.44, 1.5, 0.94], ["Sb", 1.08, -1.08, -1.36], ["Se", -1.46, 1.23, -2.45], ["Se", 0.52, -3.07, 0.4], ["Sb", -3.33, 1.11, 0.12], ["Se", -2.36, -0.84, 2.47], ["Sb", 1.29, 3.12, -1.21], ["Se", 3.48, -0.86, -0.29], ["Sb", 2.85, 1.06, 2.11], ["Se", 1.5, -0.92, 3.31], ["Se", -1.47, -2.8, -2.46], ["Se", 2.37, 1.04, -3.39], ["Sb", -3.36, -2.86, 0.17], ["Sb", 2.71, -2.9, 2.01], ["Se", -2.39, 3.16, 2.49], ["Sb", -2.63, -0.79, -3.8]], "-2": [["Sb", 1.24, 1.71, 0.12], ["Sb", 1.2, -1.76, 0.08], ["Sb", -2.15, 0.02, -0.59], ["Se", -0.08, -2.04, -2.26], ["Se", -1.97, -2.12, 1.03], ["Se", -0.06, 2.12, -2.22], ["Se", -1.98, 2.13, 1.04], ["Se", 2.98, -0.05, -0.82], ["Se", 0.93, 0.06, 2.99], ["Sb", 1.21, 0.04, -3.7], ["Se", -2.99, 0.04, 3.8], ["Se", 3.99, -1.97, 2.05], ["Se", 4.01, 2.02, 2.05], ["Se", -4.95, 0.0, 0.14], ["Sb", -2.81, -4.01, -0.91], ["Sb", -2.8, 4.02, -0.91]]}}}, "notes": {"on all the methods": ["Charges from +2 to −2 were calculated, in a supercell of 60 atoms whose images lie 11.6 Å apart. There, at one mean-value k-point, away from Γ, VASP relaxed 183 defect structures with PBEsol, and then, with r²SCAN+rVV10, the best at each charge that the defect held. A relaxation stops, often at its first step in the second functional, once it is predicted to gain under 4 meV more in the first or 8 meV in the second (16 after its first step), and that gain is counted. One that runs out of steps may have up to 50 meV left. The size correction (after Kumagai and Oba) uses a static permittivity of 13 to 109 by axis. Of the structures in PBEsol, 120 began from random places, at charges of +2, +1, 0, −1 and −2, and 36 of these came to no usable end. An earlier best structure at each such charge was also relaxed further in PBEsol, towards a tolerance of 0.2 meV. Where PBEsol left other forms near the best there, the lowest few were relaxed in r²SCAN+rVV10 too. Last, ten in PBEsol began from the best structure of a nearby charge. That stage, with its finds carried to nearby charges, lowered the first supercell's own state by 0.06 eV at +2 and 0.17 eV at 0.", "At a charge of +2 at least one starting structure didn't settle, or moved atoms too far out for this cell, and is left out.", "Only its likeliest places and some random ones were calculated, so a lower one may have been missed.", "A guest that takes a host atom's site, and leaves that atom between the others, can count as this defect too, but the search often misses such forms. The values aren't compared with those of the two as separate defects, which may cost less.", "Only the nearest neighbours are listed, so longer bonds may be left out.", "Every value leaves out spin–orbit coupling, which in r²SCAN+rVV10 narrows the host's gap by 0.09 eV (8%).", "The host was relaxed with its symmetry kept. On a coarser k-mesh that both codes took, VASP's gap with the supercell's PAW files differs from our DFT code's in HSE06 by −0.030 eV (−2.1%), and in DD-RSH-CAM by −0.054 eV (−4.0%). The conduction-band bottom is set by our DFT code's gap, so depths below it from VASP's cells would change by as much against VASP's own.", "DD-RSH-CAM's share of exact exchange comes from the electronic permittivity in r²SCAN, and wasn't made self-consistent. Fitted to the screening in the random-phase approximation on r²SCAN's bands, its inverse range is 1.19 Å⁻¹.", "The search can still miss a lower structure. In 91 settled defects of a random sample, twelve further random starting structures at each charge that they held lowered the least energy at some Fermi level by over 0.1 eV in 11, in r²SCAN's first supercell. The median of those falls was 0.4 eV (17% of the gap), and the largest 1.9 eV. Counting unstable charges too, 27 of 424 states fell by over 0.1 eV. This record's search had one more round than was tested there, and how often that still misses a structure wasn't measured.", "At a charge of +2 and 0, the search's last stage replaced its earlier state, for a gain of under 0.5 eV. That earlier state could still be the lower in a larger supercell or a hybrid.", "To scale any error here, 0.1 eV is 7.1% of this crystal's gap in HSE06. The tests and other runs of ours that the methods' notes cite mostly used earlier builds of the programs."], "on r²SCAN+rVV10": ["Aligned by the mean electrostatic potential, HSE06's valence-band top lies 0.21 eV below r²SCAN+rVV10's, and its conduction-band bottom 0.12 eV above r²SCAN+rVV10's, whose gap is 1.09 eV with the supercell's settings. Unless it is said below, a deep level stays put while those edges move, so its depth changes by that edge's shift.", "With r²SCAN+rVV10, VASP also relaxed the states that are stable or nearly so in a larger supercell, of 120 atoms whose images lie 16.7 Å apart, and corrected them likewise. That changed their energies by −0.03 eV at +2, −0.03 eV at +1, +0.01 eV at 0, +0.06 eV at −1 and +0.14 eV at −2. In that cell they and the perfect crystal were last relaxed with four k-points in place of one, which by itself changed their energies by up to 0.01 eV, except that a state with a trapped or a widely spread carrier kept one, and takes that change from a state without it. The results include those changes, while the structures and the relaxation that follows a capture are the first cell's. Any other charge takes the change of the nearest one that was repeated. Counting from the valence-band top, the first cell alone gave (+2/0) at 0.30 eV; (0/−2) at 0.39 eV. A still larger cell might move the formation energy by up to as much again, either way.", "The level (+2/0) takes more than one electron at once (negative U), and there the charge +1 lies 0.22 eV higher. The level (0/−2) takes more than one electron at once (negative U), and there the charge −1 lies 0.39 eV higher.", "At a charge of −2, it has 3 Sb at 2.12 to 2.23 Å, and 3 Sb atoms have moved 0.7 to 0.9 Å towards it. At a charge of 0, it has 1 Se at 1.82 Å and 1 Sb at 2.04 Å. At a charge of +2, it has 1 Se at 1.85 Å and 1 Sb at 2.17 Å, and one Se atom has moved 1.0 Å away from it, and two Se have formed a bond of 2.38 Å.", "From its element at 0 K, whatever else that would form, it costs 2.00 eV less.", "The following capture's numbers are only for information, and aren't settled, since a carrier has a wide orbital, which so small a cell confines. At a charge of −1 the defect can capture a hole from the valence-band top, which frees 0.84 eV. Its luminescence isn't settled, since with the atoms held the charge of 0 didn't stay on the defect. The atoms then rearrange, by 19.9 amu^½ Å in mass-weighted distance. An atom moves by 1.5 Å or more, even to the nearest copy of the final structure. Any error in HSE06's gap passes into these energies. This capture is at the level (0/−1), 0.84 eV above the valence-band top and 0.57 eV below the conduction-band bottom. That isn't among the levels above, since the state at a charge of −1 misses being stable by 0.39 eV where it comes nearest. In that state, with one unpaired electron and 42% of the atoms' spin on four Se, it has 3 Sb at 2.11 to 2.24 Å, and 2 Sb atoms have moved 0.9 Å towards it.", "O₂ is taken as no richer than at 1000 K and 1 bar, and all else is at 0 K. With the Fermi level less than 0.23 eV below the conduction-band bottom its energy is below zero, so it would form until it had pushed the Fermi level back.", "The chemical potentials rest on energies at 0 K in r²SCAN+rVV10, by our DFT code, of the elements, the host and any competing phases, each relaxed within its symmetry and searched for lower magnetic states in small cells. Those phases were picked from lists of known and predicted crystals by earlier calculations and learned potentials' estimates, so one may have been missed. Unmeasured cells that seem to be only the host with a little of the guest weren't counted.", "The potentials depend on a compound of which our lists have no measured structure. If it isn't really so stable, the defect would usually cost less."], "on HSE06": ["Our DFT code then relaxed the perfect cell and five of the defect's structures in HSE06, on the same lattice but without dispersion forces. The perfect cell's atoms moved by up to 0.04 Å, which gained 0.14 eV, and the defect's structures were given the same moves beforehand. The valence-band top and the gap of 1.44 eV are HSE06's by our DFT code for the crystal's own cell, whose atoms were relaxed likewise, but on a k-mesh and with its symmetry kept. That widened the gap by 0.03 eV.", "At each structure's end our DFT code searched for a lower electronic state, with the net spin free. The atoms were held in that search, so it can miss a state that is lower only once they have moved. For the states that count it found none more than 0.03 eV lower.", "With r²SCAN+rVV10, VASP also relaxed the states that are stable or nearly so in a larger supercell, of 120 atoms whose images lie 16.7 Å apart, and corrected them likewise. That changed their energies by −0.03 eV at +2, −0.03 eV at +1, +0.01 eV at 0, +0.06 eV at −1 and +0.14 eV at −2. In that cell they and the perfect crystal were last relaxed with four k-points in place of one, which by itself changed their energies by up to 0.01 eV, except that a state with a trapped or a widely spread carrier kept one, and takes that change from a state without it. HSE06 wasn't run in that cell, and its energies at those charges are given the same changes. Any other charge takes the change of the nearest one that was repeated.", "As the Fermi level rises through the gap, the defect's charge goes from +2 to 0, then −2. (+2/0) lies 0.38 eV above the valence-band top and 1.06 eV below the conduction-band bottom. It takes more than one electron at once (negative U), and there the charge +1 lies 0.14 eV higher. (0/−2) lies 0.62 eV above the valence-band top and 0.82 eV below the conduction-band bottom. It takes more than one electron at once (negative U), and there the charge −1 lies 0.43 eV higher.", "Counting from the valence-band top, the study from r²SCAN+rVV10's energies, in HSE06's gap of 1.41 eV on r²SCAN's structure, has (+2/0) at 0.32 eV; (0/−2) at 0.45 eV.", "At a charge of −2, it has 3 Sb at 2.08 to 2.23 Å, and 2 Sb atoms have moved 0.9 to 1.0 Å towards it. At a charge of 0, it has 1 Se at 1.79 Å and 1 Sb at 2.03 Å. At a charge of +2, it has 1 Se at 1.81 Å and 1 Sb at 2.12 Å, and one Se atom has moved 1.0 Å away from it, and two Se have formed a bond of 2.35 Å.", "The defect's own relaxation in HSE06 gained 0.05 eV at +2, 0.09 eV at +1, 0.04 eV at 0, 0.08 eV at −1 and 0.07 eV at −2.", "The following capture's numbers are only for information, and aren't settled, since one of its two states isn't counted as stable. At a charge of +2 the defect can capture an electron from the conduction-band bottom, which frees 0.93 eV. Of that relaxation, 0.14 eV is the correction for the cell's size, mostly for the ions' polarisation beyond it. The motion and its forces are only those within the cell. An atom moves by 1.5 Å or more, even to the nearest copy of the final structure. Any error in HSE06's gap passes into these energies. So this capture's relaxation probably includes a step from one well to another, which one pair of parabolas doesn't describe, and no phonon energy, Huang–Rhys factor, barrier or width is given. This capture is at the level (+2/+1), 0.52 eV above the valence-band top and 0.93 eV below the conduction-band bottom. That isn't among the levels above, since the state at a charge of +1 misses being stable by 0.14 eV where it comes nearest. In that state, with one unpaired electron and 52% of the atoms' spin on two Se and one Sb, it has 2 Sb at 1.97 to 2.07 Å, and one Se atom has moved 1.9 Å away from it, and two Se have formed a bond of 2.33 Å."], "on DD-RSH-CAM": ["Our DFT code then relaxed the perfect cell and five of the defect's structures in DD-RSH-CAM, on the same lattice but without dispersion forces. The perfect cell's atoms moved by up to 0.03 Å, which gained 0.07 eV, and the defect's structures were given the same moves beforehand. The valence-band top and the gap of 1.37 eV are DD-RSH-CAM's by our DFT code for the crystal's own cell, whose atoms were relaxed likewise, but on a k-mesh and with its symmetry kept. That widened the gap by 0.02 eV. DD-RSH-CAM's share of exact exchange falls from 100% at short range to 7% at long range, which is the inverse of the crystal's electronic permittivity, and is half way between at 0.4 Å.", "At each structure's end our DFT code searched for a lower electronic state, with the net spin free. The atoms were held in that search, so it can miss a state that is lower only once they have moved. For the states that count it found none more than 0.03 eV lower.", "With r²SCAN+rVV10, VASP also relaxed the states that are stable or nearly so in a larger supercell, of 120 atoms whose images lie 16.7 Å apart, and corrected them likewise. That changed their energies by −0.03 eV at +2, −0.03 eV at +1, +0.01 eV at 0, +0.06 eV at −1 and +0.14 eV at −2. In that cell they and the perfect crystal were last relaxed with four k-points in place of one, which by itself changed their energies by up to 0.01 eV, except that a state with a trapped or a widely spread carrier kept one, and takes that change from a state without it. DD-RSH-CAM wasn't run in that cell, and its energies at those charges are given the same changes. Any other charge takes the change of the nearest one that was repeated.", "As the Fermi level rises through the gap, the defect's charge goes from +2 to 0, then −2. (+2/0) lies 0.33 eV above the valence-band top and 1.04 eV below the conduction-band bottom. It takes more than one electron at once (negative U), and there the charge +1 lies 0.16 eV higher. (0/−2) lies 0.60 eV above the valence-band top and 0.77 eV below the conduction-band bottom. It takes more than one electron at once (negative U), and there the charge −1 lies 0.40 eV higher.", "Counting from the valence-band top, the study from r²SCAN+rVV10's energies, in HSE06's gap of 1.4 eV, has (+2/0) at 0.32 eV; (0/−2) at 0.45 eV. That puts (+2/0) 1.09 eV and (0/−2) 0.96 eV below HSE06's conduction-band bottom.", "At a charge of −2, it has 3 Sb at 2.07 to 2.21 Å, and 2 Sb atoms have moved 0.9 to 1.0 Å towards it. At a charge of 0, it has 1 Se at 1.76 Å and 1 Sb at 2.01 Å. At a charge of +2, it has 1 Se at 1.79 Å and 1 Sb at 2.11 Å, and one Se atom has moved 1.0 Å away from it, and two Se have formed a bond of 2.35 Å.", "The defect's own relaxation in DD-RSH-CAM gained 0.05 eV at +2, 0.10 eV at +1, 0.07 eV at 0, 0.08 eV at −1 and 0.07 eV at −2.", "The following capture's numbers are only for information, and aren't settled, since one of its two states isn't counted as stable. At a charge of +2 the defect can capture an electron from the conduction-band bottom, which frees 0.88 eV. Of that relaxation, 0.13 eV is the correction for the cell's size, mostly for the ions' polarisation beyond it. The motion and its forces are only those within the cell. An atom moves by 1.5 Å or more, even to the nearest copy of the final structure. Any error in DD-RSH-CAM's gap passes into these energies. So this capture's relaxation probably includes a step from one well to another, which one pair of parabolas doesn't describe, and no phonon energy, Huang–Rhys factor, barrier or width is given. This capture is at the level (+2/+1), 0.49 eV above the valence-band top and 0.88 eV below the conduction-band bottom. That isn't among the levels above, since the state at a charge of +1 misses being stable by 0.16 eV where it comes nearest. In that state, with one unpaired electron and 50% of the atoms' spin on two Se and one Sb, it has 2 Sb at 1.95 to 2.04 Å, and one Se atom has moved 1.8 Å away from it, and two Se have formed a bond of 2.33 Å."]}, "run_times": ["HSE06 single point, with a search for lower states, in our DFT code, 2 runs (60 to 61 atoms): 942 to 1,178 s each on 8 vCPUs (AMD EPYC, Intel Xeon).", "HSE06 relaxation, with a search for lower states, in our DFT code, 7 runs (60 to 61 atoms): 841 to 5,735 s each on 8 vCPUs (AMD EPYC, Intel Xeon).", "HSE06 band edges of the host in our DFT code, 2 runs (20 atoms): 51 to 65 s each on 16 vCPUs (AMD EPYC).", "HSE06 relaxation of the host's own cell in our DFT code (20 atoms): 90 s on 8 vCPUs (AMD EPYC).", "DD-RSH-CAM single point, with a search for lower states, in our DFT code, 2 runs (60 to 61 atoms): 1,294 to 1,511 s each on 8 vCPUs (AMD EPYC, Intel Xeon).", "DD-RSH-CAM relaxation, with a search for lower states, in our DFT code, 7 runs (60 to 61 atoms): 1,370 to 4,941 s each on 8 vCPUs (AMD EPYC, Intel Xeon).", "DD-RSH-CAM band edges of the host in our DFT code, 2 runs (20 atoms): 73 to 76 s each on 16 vCPUs (AMD EPYC).", "DD-RSH-CAM relaxation of the host's own cell in our DFT code (20 atoms): 147 s on 8 vCPUs (AMD EPYC).", "HSE06 single point of a reference in our DFT code (2 atoms): 10 s on 8 vCPUs (AMD EPYC).", "r²SCAN+rVV10 single point, with a search for lower states, in our DFT code, 4 runs (60 to 61 atoms): 72 to 240 s each on 8 vCPUs (AMD EPYC, Intel Xeon).", "r²SCAN+rVV10 single point of a reference in our DFT code (2 atoms): 19 s on 8 vCPUs (AMD EPYC)."]}